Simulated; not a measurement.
{"formula": "LaRhSn", "space_group": "P-62m", "property": "phonon-limited electrical resistivity", "method": {"name": "Harmonic phonons and their coupling to the electrons by linear response in r²SCAN, without spin–orbit coupling, and then the Boltzmann equation, whose result our own script scales to the converged plasma energy", "program": "dft", "known_error": "In our tests it gave 0.35 to 1.6 times the measured resistivities of 37 compounds, and typically 0.85 times."}, "notes": ["The mesh of phonons stands for a supercell 13 Å wide. The electrons' smearing of 0.4 eV, with which the phonons were calculated, can hide a weak charge-density wave. For the sums over the Fermi surface, the phonons and their coupling were interpolated onto a much denser mesh.", "The resistivity that is given without an axis is the inverse of the conductivity's mean over directions, the mean free path is a mean too, and the plasma energy a root mean square.", "In our tests on 20 superconductors, λ in r²SCAN was typically 1.5 times the value inferred from experiment."], "caution": "Some of these results are doubtful; see the notes after them.", "structure": {"cell": {"a": 7.514, "c": 4.239}, "sites": [["La", "3f", 0.417, 0, 0], ["Rh", "1a", 0, 0, 0], ["Rh", "2d", "1/3", "2/3", 0.5], ["Sn", "3g", 0.7557, 0, 0.5]], "relaxed_in": "r²SCAN", "starting_structure": "a calculated one from the Materials Project"}, "values": {"resistivity_300K_microohm_cm": 120, "resistivity_by_axis_300K_microohm_cm": {"a": 130, "c": 93}, "resistivity_rise_300K_percent_per_K": 0.35, "resistivity_77K_microohm_cm": 23, "resistivity_of_8nm_wire_along_best_of_three_axes_300K_microohm_cm": 110, "current_weighted_mean_free_path_300K_nm": 2.3, "drude_lifetime_300K_fs": 5.7, "electronic_thermal_conductivity_by_wiedemann_franz_300K_W_per_m_K": 6.3, "plasma_energy_eV": 2.7, "plasma_energy_by_axis_eV": {"a": 2.6, "c": 2.9}, "root_mean_square_fermi_speed_1e6_m_per_s": 0.25, "states_of_both_spins_at_fermi_level_per_eV_per_atom": 1.01, "electron_phonon_coupling_lambda": 0.99, "transport_electron_phonon_coupling": 0.89, "phonon_energy_below_which_half_of_the_transport_coupling_lies_meV": 11, "phonon_energy_below_which_half_of_the_resistivity_at_77K_lies_meV": 11}, "measured": ["Measured: electron–phonon coupling constant 0.47 (single crystal, by McMillan's formula, McMillan formula with mu* = 0.10)."], "ground_state": {"method": "r²SCAN", "program": "dft", "energy_above_hull_meV_per_atom": 0, "magnetic_order": "none"}, "notes_on_the_results": {"notes": ["The density of states is averaged over much less than 0.1 eV, and a mean over that range differs from it.", "In μΩ cm, the resistivity is 1207 times the transport coupling, λ_tr, over the square of the plasma energy in eV, times 0.98 for how fully 300 K excites the phonons, and times 0.81 for the rest: the current favours the states that scatter least, and the bands change within kT of the Fermi level. The rise with temperature and the value at 77 K are by Ziman's formula, which at 77 K lay 10 to 80% above the full Boltzmann equation in our tests.", "The mean free path is so short that a real crystal's resistivity would begin to saturate, below the value given. The wire is a square one along c, the best of three directions at right angles, whose walls scatter every electron diffusely. Wires in other directions may differ: in our two tests on cubic metals, they gave up to 7% more in NiAl, and about twice as much in ReO₃.", "The mean free path isn't scaled to the converged plasma energy, and its convergence with the mesh for the Fermi surface wasn't checked. With an eighth of the points on the mesh for the Fermi surface, the resistivity comes out within 1%, and the wire's differs by under 1%. The full mesh's density of states is within 3% of the converged one. The phonons' own mesh wasn't refined. At q = (0, 0, 0.5) and q = (0.5, 0, 0.5) in the reciprocal axes of the cell that is given, where a distortion would double the primitive cell, the phonons are merely interpolated, so an instability there could be missed.", "The Fermi level lies on a narrow peak, where the density of states is 61% above its mean over about 0.2 eV either way. The smeared phonons don't feel that peak, and scattering would wash it out, so λ may be too high. Spin fluctuations are left out, and if they are strong here they would add to the resistivity."]}, "run_times": {"this_property": ["r²SCAN single point (9 atoms, 54 k-points): 5 s on 4 vCPUs (Intel Xeon 6975P-C).", "r²SCAN single point (9 atoms, 588 k-points): 8 s on 16 vCPUs (AMD EPYC).", "r²SCAN relaxation (9 atoms, 225 k-points, 2 steps): 19 s on 4 vCPUs (AMD EPYC).", "r²SCAN DFPT electron–phonon coupling with its ground state, Boltzmann resistivity and Eliashberg equations (9 atoms, 324 k-points, 12-point q-mesh, 6,144-point fine k- and q-mesh): 10 min on 60 vCPUs (Intel Xeon).", "Together these used 10 vCPU-hours."]}}